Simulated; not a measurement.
{"formula": "SrCa2Pt7B2", "space_group": "R-3m", "property": "electric field gradients and quadrupole couplings", "method": {"name": "r²SCAN", "program": "dft", "known_error": "These runs use's own PAW data, which differ from the ground state's."}, "notes": ["The gradients are for atoms at rest. Vzz is the tensor's principal value of largest size. A coupling is the size of eQVzz/h, for the isotope's tabulated quadrupole moment Q (Stone, IAEA, INDC(NDS)-0833, 2021). A site's number counts its element's sites in the structure's order.", "Spin–orbit coupling is left out, which can move the gradients at and beside Pt. In our tests it moved some heavy elements' by next to nothing, and Bi's in Bi₂Se₃ by over half."], "caution": "Some of these results are doubtful; see the notes after them.", "values": {"sites": {"Sr": {"Vzz_1e21_V_per_m2": 9.71, "asymmetry": 0.0, "isotope": "87Sr", "quadrupole_coupling_size_MHz": 71.6, "highest_NQR_line_MHz": 11.9}, "Ca": {"Vzz_1e21_V_per_m2": -0.1, "asymmetry": 0.0, "isotope": "43Ca", "quadrupole_coupling_size_MHz": 0.098, "highest_NQR_line_MHz": 0.021}, "Pt1": {"Vzz_1e21_V_per_m2": -24.0, "asymmetry": 0.0, "Vzz_axis": "along c"}, "Pt2": {"Vzz_1e21_V_per_m2": -20.3, "asymmetry": 0.51, "Vzz_axis": "at 27° to its shortest bond (to B)"}, "B": {"Vzz_1e21_V_per_m2": -0.16, "asymmetry": 0.0, "isotope": "11B", "quadrupole_coupling_size_MHz": 0.153, "highest_NQR_line_MHz": 0.077}}}, "structure": {"cell": {"a": 5.539, "c": 22.75}, "sites": [["Sr", "3a", 0, 0, 0], ["Ca", "6c", 0, 0, 0.1455], ["Pt", "3b", 0, 0, 0.5], ["Pt", "18h", 0.1655, 0.8345, 0.3996], ["B", "6c", 0, 0, 0.3312]], "relaxed_in": "r²SCAN", "starting_structure": "a calculated one from the Open Quantum Materials Database"}, "ground_state": {"method": "r²SCAN", "program": "dft", "energy_above_hull_meV_per_atom": 17, "magnetic_order": "none"}, "notes_on_the_results": {"notes": ["By Löwdin's projections in the DFT code, Pt1's d orbitals hold 9.08 electrons, and dxy + dx²−y² − (dxz + dyz)/2 − dz² is +0.13, with z along the axis of Vzz; Pt2's d orbitals hold 8.92 electrons, and dxy + dx²−y² − (dxz + dyz)/2 − dz² is +0.18, with z along the axis of Vzz. These counts move charge from anions to cations, so they compare only between sites with like neighbours, and to about 0.03 electron. A positive imbalance makes Vzz more positive, but uneven p orbitals, which aren't counted, often outweigh it.", "The gradient at Pt1 and Pt2 is what is left of large parts that cancel.", "At Sr, Ca and B, a coarser mesh of k-points may change the gradient by up to a quarter, or by 0.04 × 10²¹ V/m² where it is small.", "We haven't compared a gradient at Pt1 and Pt2 with measurement, so the known error doesn't cover it."]}, "run_times": {"this_property": ["r²SCAN single point with electric field gradients (12 atoms, 1,323 k-points): 78 s on 4 vCPUs (Intel Xeon).", "r²SCAN single point with electric field gradients on a coarser k-mesh as a check (12 atoms, 500 k-points): 29 s on 4 vCPUs (Intel Xeon).", "r²SCAN single point (12 atoms, 500 k-points): 30 s on 4 vCPUs (AMD EPYC).", "Together these used 9.1 vCPU-minutes."]}}